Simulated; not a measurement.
{"formula": "Ca2(SO4)(OH)2", "space_group": "C2/c", "property": "Bader charges", "method": {"name": "r²SCAN, with Bader's analysis of the density", "program": "our DFT code", "known_error": "In our tests on over 100 crystals, our DFT code's and VASP's mean charges of an element differed by 0.01 e in the median, and by about 0.3 e at most, in perchlorates, where our DFT code's match a calculation with all the electrons."}, "notes": ["Sites are numbered by element in the order of the structure's list, and are given only where an element's atoms differ by 0.05 e or more.", "A Bader charge is not an oxidation state: in a salt it's usually smaller, and in an alloy it also counts how the atoms share the space.", "Our own script averages the atoms' charges, and gives any maximum of the density on a bond between two like atoms of a non-metal or metalloid to those atoms.", "The remaining notes are on the crystal's structure and ground state.", "The gap in r²SCAN is typically 20 to 30% too narrow, by our tests."], "structure": {"cell": {"a": 11.504, "b": 8.101, "c": 6.676, "beta": 117.57}, "sites": [["Ca", "8f", 0.2482, 0.0959, 0.3168], ["H", "8f", 0.086, 0.3621, 0.1895], ["S", "4e", 0, 0.813, 0.25], ["O", "8f", 0.0495, 0.2894, 0.6239], ["O", "8f", 0.1084, 0.0795, 0.9109], ["O", "8f", 0.1773, 0.3671, 0.3005]], "relaxed_in": "r²SCAN", "starting_structure": "a calculated one from the Open Quantum Materials Database"}, "values": {"mean_charges_e": {"Ca": 1.65, "H": 0.58, "S": 4.09, "O": -1.43}, "charges_of_unlike_sites_e": {"O1": -1.45, "O2": -1.46, "O3": -1.36}, "mean_basin_volumes_Å3": {"Ca": 12.5, "H": 2.5, "S": 3.5, "O": 17.4}}, "ground_state": {"method": "r²SCAN", "program": "our DFT code", "energy_above_hull_meV_per_atom": 10, "magnetic_order": "none"}, "run_times": {"this_property": ["Our DFT code, r²SCAN single point with Bader charges (22 atoms, 144 k-points): 15 s on 16 vCPUs (Intel Xeon)."]}}